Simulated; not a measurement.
{"formula": "In2SeS", "space_group": "P3m1", "property": "Raman spectrum", "method": {"name": "harmonic modes at Γ, from force constants by displacements in r²SCAN+rVV10, and Born charges and Raman tensors by perturbation theory in r²SCAN, with Placzek's formula for a powder's areas at 532 nm and 300 K, off resonance", "program": "The DFT code, with our own scripts for the modes, their symmetries and their areas", "known_error": "In our tests on 40 insulators, half of 110 measured Raman lines were met within 1.4%, and nine in ten within 7%; the line of largest area was the one that is measured strongest in 8 of 10 crystals (whose spectra we took from memory), and no efficiency was set against a measured one."}, "notes": ["Strongest means of largest area. Widths aren't calculated, and a narrow line may stand taller.", "Only a few kinds of bond are examined in naming a mode's motion, so it may also stretch others.", "Stability away from Γ wasn't calculated."], "caution": "Some of these results are doubtful; see the notes after them.", "structure": {"cell": {"a": 4.01, "c": 9.244}, "sites": [["In", "1a", 0, 0, 0], ["In", "1b", "1/3", "2/3", 0.4262], ["Se", "1a", 0, 0, 0.5609], ["S", "1b", "1/3", "2/3", 0.1664]], "relaxed_in": "r²SCAN+rVV10", "starting_structure": "a calculated one from the Alexandria database"}, "values": {"lines_allowed_by_symmetry": 6, "strongest_line_cm-1": 354, "strongest_line_percent_of_area": 33, "strongest_line_efficiency_1e-9_per_cm_per_sr": 4300, "total_efficiency_1e-9_per_cm_per_sr": 13000, "lines": [{"frequency_cm-1": 22, "symmetry": "E", "area_percent_of_strongest": null, "kinetic_energy_and_motion": "In 75%, Se 16%"}, {"frequency_cm-1": 115, "symmetry": "A1", "area_percent_of_strongest": 81, "kinetic_energy_and_motion": "In 69%, Se 31%"}, {"frequency_cm-1": 143, "symmetry": "E", "area_percent_of_strongest": 84, "kinetic_energy_and_motion": "S 79%, In 20%; stretches In–S"}, {"frequency_cm-1": 176, "symmetry": "E", "area_percent_of_strongest": 4, "kinetic_energy_and_motion": "Se 60%, In 38%"}, {"frequency_cm-1": 199, "symmetry": "A1", "area_percent_of_strongest": 37, "kinetic_energy_and_motion": "In 46%, Se 45%"}, {"frequency_cm-1": 354, "symmetry": "A1", "area_percent_of_strongest": 100, "kinetic_energy_and_motion": "S 82%, In 18%; stretches In–S"}], "optical_modes_by_where_symmetry_allows_them": {"Raman and infrared": "3A1 + 3E"}, "mean_electronic_permittivity": 6.4}, "ground_state": {"method": "r²SCAN+rVV10", "program": "dft", "energy_above_hull_meV_per_atom": 159, "magnetic_order": "none"}, "notes_on_the_results": {"notes": ["Its lines under 50 cm⁻¹ aren't counted among the strongest, in the shares or in the efficiencies. They lie close to the laser's own line, and their areas go nearly as the inverse square of an unsure frequency. As calculated, and in percent of the strongest line above 50 cm⁻¹, the area is 154 at 22 cm⁻¹.", "The line at 143 cm⁻¹ is 84% as strong as the strongest, so a small error could make them change places.", "In the vibration at 354 cm⁻¹, with the largest move of an atom taken as 0.1 Å, the first-order changes of length include −0.06 to +0.12 Å for In–S (2.40 to 2.78 Å long, and changing most at 2.40).", "For the three strongest lines above 50 cm⁻¹, the sites with at least 15% of the kinetic energy are: S (82%) and In2 (16%) in the A1 line at 354 cm⁻¹; S (79%) and In1 (19%) in the E line at 143 cm⁻¹; In1 (60%) and Se (31%) in the A1 line at 115 cm⁻¹. An element's sites are numbered in the structure's order.", "With a least direct gap of only 1.63 eV in r²SCAN+rVV10, the Raman strengths are rough, and in our test a gap of 1.2 eV gave ZnO the wrong strongest line. They grow fast as a gap narrows, so any error in the gap shows in them, and a laser of 2.33 eV that is near the real gap, or above it, gives other strengths, by resonance.", "Polar modes are given at their transverse frequencies, with only the Raman area that is scattered within about 15 cm⁻¹ of those. Their longitudinal and oblique waves scatter at other frequencies, up to 367 cm⁻¹, and are left out of the lines, the total and the shares.", "The remaining notes are on the crystal's structure and ground state.", "In a separate calculation of its elastic constants at 0 K, a strain lowered the structure's energy, so it came out mechanically unstable. These values are for it undistorted.", "At its size, the gap in r²SCAN+rVV10 is typically 20 to 40% too narrow, by our tests, and can be under half the real one."]}, "run_times": {"this_property": ["r²SCAN+rVV10 finite-difference Γ-point phonons with their ground state (4 atoms, 144 k-points): 18 s on 16 vCPUs (AMD EPYC).", "r²SCAN DFPT permittivity and Born charges with their ground state (4 atoms, 144 k-points, further k-points of its own for the field's response): 23 s on 4 vCPUs (Intel Xeon 6975P-C).", "r²SCAN DFPT Raman tensors and χ⁽²⁾ with their ground state (4 atoms, 108 k-points, 864-point k-mesh for the density and further k-points of its own for the field's response): 75 s on 16 vCPUs (Intel Xeon).", "Together these used 26 vCPU-minutes."]}}